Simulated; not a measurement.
{"formula": "SrYCuSeS2", "space_group": "Cmcm", "property": "band gap", "method": {"name": "HSE06, without phonons or spin–orbit coupling, but for the values that name the coupling", "program": "dft", "known_error": "In our tests on 80 compounds of Cu or Ag, HSE06 missed the measured gap by 0.35 eV on average, and was usually too narrow."}, "notes": ["Coordinates of k are in the reciprocal axes of the conventional cell."], "values": {"band_gap_eV": 2.12, "gap_type": "indirect", "valence_top_at": "Γ", "conduction_bottom_at": "zone-boundary point k = (0, 1, 0)", "least_direct_gap_eV": 2.27, "least_direct_gap_at": "zone-boundary point k = (0, 1, 0)", "band_gap_with_spin_orbit_eV": 2.1}, "structure": {"cell": {"a": 3.974, "b": 13.28, "c": 10.52}, "sites": [["Sr", "4c", 0, 0.2379, 0.25], ["Y", "4a", 0, 0, 0], ["Cu", "4c", 0, 0.5276, 0.25], ["Se", "4c", 0, 0.9156, 0.25], ["S", "8f", 0, 0.3689, 0.5734]], "relaxed_in": "r²SCAN", "starting_structure": "a calculated one from the Open Quantum Materials Database"}, "ground_state": {"method": "r²SCAN", "program": "dft", "energy_above_hull_meV_per_atom": 16, "band_gap_eV": 1.49, "magnetic_order": "none"}, "notes_on_the_results": {"notes": ["The gap with spin–orbit coupling is HSE06's, less the 0.02 eV that the coupling takes from the gap in r²SCAN on this structure."]}, "run_times": {"this_property": ["HSE06 single point with band energies (12 atoms, 81 k-points, bands at 4 k-points): 53 s on 16 vCPUs (AMD EPYC).", "r²SCAN+SOC single point with band energies (12 atoms, 48 k-points, with a search for the band edges over many further k-points): 20 s on 16 vCPUs (AMD EPYC).", "Together these used 19 vCPU-minutes.", "Of these, the runs added for a study of the band edges with spin–orbit coupling (methods run: r²SCAN+SOC) used 5.3 vCPU-minutes.", "A calculation may also rest on runs that weren't added for it."]}}